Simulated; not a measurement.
{"formula": "Zr5Pd3", "space_group": "Pmmm", "property": "magnetic ground state among collinear orders", "method": {"name": "r²SCAN", "program": "dft", "known_error": "On metals with no moment on V to Ni or in an f shell in our tests, it told rightly whether a magnet has a net moment or is an antiferromagnet in 4 of 7, gave moments to 7 of 18 that have no magnetic order, and made weak magnets' moments several times too large. Its competing phases and elements may have used any of our builds. Put on one zero, their energies agreed within 0.13 meV per atom in nine of ten, but about one magnetic run in fifty ended in another state."}, "notes": ["The moments are spins alone, and a site's is that within a sphere whose radius is about 0.4 of its atom's shortest bond.", "A label such as Zr1 counts that element's sites, in the structure's order."], "caution": "Some of these results are doubtful; see the notes after them.", "values": {"magnetic_order": "antiferromagnetic", "kind_of_order_is_decided_in_this_method": false, "net_moment_μB_per_formula_unit": 0.0, "site_moments_μB": {"Zr1": [0.36, -0.36]}, "list_of_orders": [{"order": "parallel spins", "energy_meV_per_magnetic_atom": 0}, {"order": "spins opposed in none of the Zr–Zr pairs at 3.28 Å and all at 14.63 Å", "energy_meV_per_magnetic_atom": 1.5}, {"order": "the ground state's order (spins opposed in 1/4 of the Zr–Zr pairs at 3.28 Å and none at 14.63 Å)", "energy_meV_per_magnetic_atom": 8.2}, {"order": "no moments", "energy_meV_per_magnetic_atom": 23}]}, "structure": {"cell": {"a": 3.287, "b": 6.562, "c": 14.621}, "sites": [["Zr", "2m", 0, 0.2324, 0], ["Zr", "2s", 0.5, 0, 0.3781], ["Zr", "2t", 0.5, 0.5, 0.3857], ["Zr", "4u", 0, 0.2571, 0.2388], ["Pd", "2n", 0, 0.2402, 0.5], ["Pd", "2s", 0.5, 0, 0.1335], ["Pd", "2t", 0.5, 0.5, 0.1074]], "relaxed_in": "r²SCAN", "starting_structure": "a calculated one from the Alexandria database"}, "ground_state": {"method": "r²SCAN", "program": "dft", "energy_above_hull_meV_per_atom": 33}, "notes_on_the_results": {"notes": ["By their coarse meshes of k-points, the list's energies can be several meV off.", "The crystal's relaxation began in space group P4/mmm with 8 atoms in the primitive cell, and didn't keep that symmetry.", "The magnetic order is undecided, since the lowest states are too close to rank with confidence. One of them has a net moment of 0.8 μB per formula unit, and the values are for another. Spins are parallel out to 3.29 Å, and opposed in all of the Zr1–Zr1 pairs at 3.51 Å and in none at 4.48 Å. The spins form (010) layers 3.0 to 3.5 Å apart, two up and two down. In the usual tetragonal axes of the undistorted crystal, they are (100) layers. DFT often gives a metal weak moments that the real one lacks, so this one's may not be real.", "This is the lowest state found from eight collinear starts. The list's distances and energies, per magnetic atom, are from rougher runs with fewer k-points, on the structure to which parallel spins first relaxed. With the two compared states relaxed and with the full k-points, this state lies 2.1 meV per magnetic atom below parallel spins. The atoms that count as magnetic here are 1/5 of the Zr.", "This order ends lower than in the list, after a relaxation that shifts atoms by up to 0.25 Å.", "Parallel spins gain 18.3 meV per magnetic atom by a distortion that changes the crystal's symmetry, to which an opposed order led, and the comparison allows for that."]}}